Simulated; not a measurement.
{"formula": "Nb", "space_group": "Im-3m", "property": "sound speeds, the Debye temperature, and rough estimates of the thermal conductivity", "method": {"name": "Christoffel's equation for sound, starting from the crystal as relaxed in r²SCAN+rVV10", "program": "dft", "run_in": "r²SCAN+rVV10", "by_quantity": ["Debye temperature, longitudinal speed of sound, transverse speed of sound: r²SCAN+rVV10, from the elastic constants"], "in_general": "The elastic constants, from strained cells in the ground state's own method, give the speeds and the Debye temperature. Cahill's model gives the conductivity of a glass, and Slack's formula a rough one for the crystal, with no scattering calculated and the anharmonicity guessed from Poisson's ratio. In our test on 51 measured crystals, with r²SCAN's elastic constants, Slack's was typically off by a factor of 2.6, either way. The ground state's own program gives the stresses. Our own scripts fit the elastic constants to them, and apply the published formulas."}, "structure": {"cell": {"a": 3.293}, "sites": [["Nb", "2a", 0, 0, 0]], "relaxed_in": "r²SCAN+rVV10", "starting_structure": "a measured one from the Crystallography Open Database"}, "values": {"longitudinal_sound_speed_of_a_polycrystal_in_km/s": 4.98, "shear_sound_speed_of_a_polycrystal_in_km/s": 1.73, "Debye_mean_of_the_sound_speeds_in_km/s": 1.87, "highest_sound_speed_in_any_direction_in_km/s": 5.47, "lowest_sound_speed_in_any_direction_in_km/s": 1.26, "acoustic_impedance_of_a_polycrystal_in_MRayl": 43.0, "Debye_temperature_from_the_elastic_constants_in_K": 214, "least_lattice_thermal_conductivity_at_300_K_by_Cahill's_model_in_W/(m_K)": 0.63, "lattice_thermal_conductivity_at_300_K_by_Slack's_formula_in_W/(m_K)": null}, "notes_on_the_results": {"notes": ["Sound, from the elastic constants by the DFT code's r²SCAN+rVV10: in a polycrystal 4.98 km/s lengthwise and 1.73 in shear, from a bulk modulus of 180 GPa, a shear modulus of 25.8 GPa and a density of 8.64 g/cm³. Its acoustic impedance is 43.0 MRayl.", "The three waves' speeds in km/s are 5.47, 1.26 and 1.26 along a. Over all directions they range from 1.26 to 5.47.", "Debye temperature: 214 K, from a mean speed of 1.87 km/s, which is over the single crystal's directions and weights the slowest waves most.", "Cahill's model gives 0.63 W/(m K) at 300 K for the conductivity that its lattice would have as a glass, which is roughly the least that it could have.", "In r²SCAN+rVV10 it is a metal, whose electrons carry and scatter heat, so Slack's estimate is left out."]}, "run_times": {"this_calculation": ["r²SCAN+rVV10 relaxation in a fixed cell for the elastic constants, 2 runs (1 atom, 29×29×29 k-mesh, 1 step): 5 to 7 s each on 16 vCPUs (AMD EPYC)."]}}